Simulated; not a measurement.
{"title": "Selective deposition: a molecule's loss from a full layer of BuSH [butanethiol] on amorphous MoO₃ with 4.1 OH per nm² (a model of molybdenum's native oxide), by H₂ [hydrogen]", "notation": "A star marks what is bound to the surface. Where an atom or a bond is called the face's, it may be the layer's.", "scope": "Only a few sorts of loss were searched, and “the by-product” is whatever leaves the layer. No other isomer of what leaves was searched.", "series": [{"series": "Selective deposition: a molecule's loss from a layer of BuSH [butanethiol] on each surface, by H₂ [hydrogen]", "what_changes": "the surface"}, {"series": "Selective deposition: a molecule's loss from a layer of each inhibitor on amorphous MoO₃ with 4.1 OH per nm² (a model of molybdenum's native oxide), by H₂ [hydrogen]", "what_changes": "the inhibitor"}, {"series": "Selective deposition: a molecule's loss from a layer of BuSH [butanethiol] on amorphous MoO₃ with 4.1 OH per nm² (a model of molybdenum's native oxide), by each co-reactant", "what_changes": "the co-reactant"}], "method": {"slab": "The slab is a free film of fixed area, which a learned potential quenched from the melt, gave three split water molecules on top, and annealed. r²SCAN+rVV10 then relaxed it, and found no lower form in three anneals of 2 ps from 600 K. Its lower part is held, and its back is bare. It carries a layer of C₄H₉S from BuSH, held by S–Mo bonds, in place of some of the face's OH (BuSH + OH* → C₄H₉S* + H₂O), with 6 in the cell, or 4.1 per nm². Learned potentials proposed that packing, and it's full by our own criterion. For each sort of loss up to three molecules were tried, from the half that the potential finds better held (or the nearest pairs, for a disulfide), and the easiest is given. A weaker one may go sooner, and the last ones later. For this record DFT relaxed all but the 43 held atoms of the slab's 177 (Mo₂₄C₂₄H₅₄S₆O₆₉), in a periodic cell of 13.00 by 13.00 Å at 120° (1.46 nm²) that is 32.5 Å high.", "dft": "Plane-wave PAW DFT, with a cutoff of 540 eV (around which the plane waves fade out), the Γ point alone, Gaussian smearing of 0.01 eV and a dipole correction. Each gas is one molecule in a box, at the same cutoff. Structures were converged on r²SCAN+rVV10's own forces, to 0.03 eV/Å unless a doubt says otherwise, by our optimiser, in which a learned potential only chooses the next point. Each energy is then a single point with a search for lower electronic states, magnetic ones included. The values in HSE06-D3(BJ), optB88-vdW and rev-vdW-DF2 are such single points on r²SCAN+rVV10's structures, and not those methods' own minima or saddles. ωB97M-V was run only where r²SCAN+rVV10 gives the slab a gap of over 1.2 eV in all the states concerned.", "search_for_poses": "The bound state is the lowest unreacted one that the searches for reactions met, so only places near the reacting sites were tried.", "search_for_reactions": "The sorts of reaction were chosen by rule, from the molecule's groups and the face's sites. Each was searched with the potential PET-MAD (PET-MAD-S 1.6, learned from r²SCAN without spin), with D3(BJ) added, from many docked starts at a few sites of each kind, by climbing from half-made bonds and by driving them. DFT followed the likeliest paths of the likeliest sorts, going by their tops and by how firmly their products are held. A product is its own path's, and a lower one may lie at another site. No barrier was searched for between the gas, the bound state and a path's own start. A lower path, or another reaction altogether, may exist.", "warnings": "The optimiser's points go through the program's interface for dynamics, which can warn of a trajectory's energy whenever the search jumps to an unrelated structure. A real change of electronic state at a given structure shows against its single point, and is then listed as a doubt.", "states": "All of these are r²SCAN+rVV10's, unless a key names another method. An atom's number is its place in the cell, and a bonded neighbour is any atom within about 1.3 times the sum of the covalent radii, which at a saddle can be a mere contact. An imaginary wavenumber is from DFT's curvature along a direction that the optimiser's model gave, so its size is a lower limit. A slab's gap and edges are those of the whole thin slab at its k-points, surface states and underside included, so they aren't the material's own. Where a molecule has no bound empty level, its LUMO is a state of its box. The dipole is the whole cell's, and is positive where its positive end is on top. Positions are those of the molecule and the atoms that hold it, with the vacuum along +z."}, "known_errors": ["This method's transition states missed our check against measurements: r²SCAN+rVV10 put 18 of 19, mostly of small molecules on silicon and metals, lower against the gas than experiments do, and was off by 0.38 eV on average (76% of their mean size, or 3.7 decades in a rate at 250 °C), and rev-vdW-DF2 by 0.30 eV (59%). A second check judged r²SCAN+rVV10's mean errors by pass marks that we fixed beforehand. Its measurements are mostly of small molecules, and its desorptions mostly of weakly bound ones, near 200 K. The 55 free-energy barriers to desorption from metals were 22% off, mostly too high, which passes, but is no better than guessing one value for all (rev-vdW-DF2 was 30% off, mostly too low, and misses). Without Au and Ag r²SCAN+rVV10's error is 32%, which would miss. The 31 on bare oxides and graphite were 18% off, which passes (rev-vdW-DF2 was 29% off, and misses). The 20 prefactors of desorption were 1.5 decades off, mostly too high, which only just passes, but is no better than guessing one value for all. The 16 free-energy barriers to a first reaction on metals were 26% off, mostly too low, which misses (rev-vdW-DF2 was 26% off, mostly too low, and misses). The 14 free-energy barriers to a layer's decomposition on metals were 51% off, mostly too high, which misses, and is no better than guessing one value for all (rev-vdW-DF2 was 50% off, and misses). The worst was four times too high, in a perfect layer that left its fragments no free site, and 3 more layers gave no value. The 10 chances that a precursor reacts at a collision were 4.2 decades off, too high in 8, which misses, and is no better than guessing one value for all (rev-vdW-DF2 was 4.0 decades off, too high in 8, and misses). About half of those references are our estimates from the dose that saturates a face, whereas the calculation is for its best site. The 12 chances that H₂ or CH₄ reacts at a collision with a metal were 1.6 decades off, too high in 12, which passes (rev-vdW-DF2 was 1.0 decades off, too high in 10, and passes). The 43 full layers' densities were 27% off, which misses. On metals the outcome was right for 42 of 43 molecules that react on heating, and 18 of 27 that leave whole, which misses. Another 5 of its slowest cases hadn't ended. No rate was checked for a precursor of Mo, Ru or Hf, on a native oxide, or for any precursor on a layer.", "Outside the rates, energies are electronic ones, extrapolated to no smearing, with no zero-point, thermal or entropy terms and no spin–orbit coupling. They hold for this slab and coverage, and the slab's size wasn't varied for this case.", "The layer is one small, perfect patch, and its neighbours' rearranging adds noise to every energy. A molecule beside a gap, a step or an earlier loss may go much sooner. One that has made further bonds to the face or to its neighbours, which this layer leaves out, may go much later.", "These are calculated steps on ideal slabs, and no forecast of whether or where a film grows, even where the methods agree. A rule that we built on such steps called 22 of 50 published cases of selective deposition rightly (44%), where always saying “no selectivity” gets 25."], "doubts": ["This is one patch of 1.5 nm² of one glass, whose sites differ from each other and from other patches'. It has a hollow about 5 Å deep. All of its Mo is Mo(VI), where a real native oxide has lower oxides and the metal beneath it, which can take or give electrons.", "Some of these results are doubtful; see the notes after them."], "binding": {"value": {"quantity": "adsorption energy, which is negative where it binds. With its sign turned it's the barrier to desorption, if none lies in the way of adsorption", "eV": {"r²SCAN+rVV10": -0.08, "HSE06-D3(BJ)": -0.1, "optB88-vdW": -0.12, "rev-vdW-DF2": -0.09}, "agreement": "The slab's 4 methods with dispersion agree on the sign, and span 0.04 eV, about a value near zero."}, "held_by": "no bond or hydrogen bond, going by distances", "shortest_distances_Å": {"its H to the face's O": 2.71}, "states": {"the surface alone": {"bonded_neighbours_Å": {"O13": "Mo16 1.69", "H162": "C153 1.09"}, "bader_charges_e": {"O13": -0.78, "H162": 0.05}, "gap_eV": {"r²SCAN+rVV10": 1.14, "HSE06-D3(BJ)": 1.69}, "band_edges_from_the_vacuum_eV": {"r²SCAN+rVV10": {"highest_filled": -5.71, "lowest_empty": -4.56}, "HSE06-D3(BJ)": {"highest_filled": -6.11, "lowest_empty": -4.42}}, "dipole_e_Å": 1.71}, "the free molecule": {"bonded_neighbours_Å": {"H178": "H179 0.74"}, "bader_charges_e": {"H178": 0.0}, "homo_lumo_gap_eV": {"r²SCAN+rVV10": 10.91, "HSE06-D3(BJ)": 11.49}}, "the bound molecule": {"bonded_neighbours_Å": {"O13": "Mo16 1.69", "H162": "C153 1.09", "H178": "H179 0.74"}, "bader_charges_e": {"O13": -0.78, "H162": 0.05, "H178": 0.02, "sum over the atoms from the gas": 0.0}, "gap_eV": {"r²SCAN+rVV10": 1.14, "HSE06-D3(BJ)": 1.69}, "dipole_e_Å": 1.71}}, "vibrations": {"method": "r²SCAN+rVV10, harmonic, with imaginary wavenumbers written as negative", "moving_atoms": "H2", "zero_point_energy_less_the_reactants_eV": 0.05, "wavenumbers_per_cm": [4380, 219, 205, 156, 136, 84]}, "positions_Å": "O13 -1.05 8.01 16.94; Mo16 -2.43 8.27 16.01; C153 -1.45 10.78 18.12; H162 -1.54 9.79 18.56; H178 -1.37 7.30 19.54; H179 -1.45 7.32 20.28"}, "notes_on_the_binding": ["HSE06-D3(BJ)'s values are less sure, since the program warned of the surface alone and the bound molecule (dispersion reference change)."], "reactions": [{"sort": "the group's replacement by the co-reactant", "equation": "C₄H₉S* + H₂ → BuSH + H*", "outcome": "All the structures that it had calculated, on any proposed path, were then linked to their near neighbours. The top that is given is the highest structure on the lowest such chain from the whole molecule to a product of this sort, perhaps at another site. That product is the one given on the surface. Any doubts or notes on a saddle or a path are the first search's. The by-product was then taken away and the rest relaxed by DFT, with no saddle for its leaving searched for.", "doubts": ["Its top is the highest structure on the lowest way through all that DFT's search calculated, and may be no true saddle.", "Some of these results are doubtful; see the notes after them."], "values": [{"quantity": "barrier, from the bound molecule to the approximate top", "eV": {"r²SCAN+rVV10": 1.35, "HSE06-D3(BJ)": 1.45, "optB88-vdW": 1.44, "rev-vdW-DF2": 1.43}, "agreement": "The slab's 4 methods with dispersion span 0.10 eV, or 7% of r²SCAN+rVV10's value."}, {"quantity": "energy of the approximate top, from the reactants apart", "eV": {"r²SCAN+rVV10": 1.27, "HSE06-D3(BJ)": 1.34, "optB88-vdW": 1.31, "rev-vdW-DF2": 1.34}, "agreement": "The slab's 4 methods with dispersion agree on the sign, and span 0.07 eV, or 6% of r²SCAN+rVV10's value."}, {"quantity": "reaction energy with all the products on the surface, from the reactants apart", "eV": {"r²SCAN+rVV10": 1.02, "HSE06-D3(BJ)": 1.04, "optB88-vdW": 1.09, "rev-vdW-DF2": 1.12}, "agreement": "The slab's 4 methods with dispersion agree on the sign, and span 0.10 eV, or 10% of r²SCAN+rVV10's value."}, {"quantity": "reaction energy with the by-product in the gas, from the reactants apart", "eV": {"r²SCAN+rVV10": 1.47, "HSE06-D3(BJ)": 1.89, "optB88-vdW": 1.71, "rev-vdW-DF2": 1.44}, "agreement": "The slab's 4 methods with dispersion agree on the sign, and span 0.45 eV, or 31% of r²SCAN+rVV10's value."}, {"quantity": "desorption energy of the by-product, which includes the surface's relaxation afterwards, with no barrier searched for", "eV": {"r²SCAN+rVV10": 0.45, "HSE06-D3(BJ)": 0.84, "optB88-vdW": 0.63, "rev-vdW-DF2": 0.33}, "agreement": "The slab's 4 methods with dispersion agree on the sign, and span 0.51 eV, or 113% of r²SCAN+rVV10's value."}], "notes": ["HSE06-D3(BJ)'s values are less sure, since the program warned of the surface before the step, the path's start, the saddle, the path's end, the surface after the step, the approximate top, the products together on the surface and the product without its by-product (dispersion reference change)."], "states": [{"state": "the approximate top", "lengths_Å": {"H179–S112": 1.91, "H178–Mo55": 2.06, "H178–H179": 0.83, "S112–Mo16": 2.6, "S112–Mo55": 3.8}, "bonded_neighbours_Å": {"Mo16": "O13 1.69, O25 1.74, O22 1.91, O19 2.29, S154 2.57, S112 2.60", "Mo55": "O9 1.69, O7 1.77, O69 1.78, H178 2.06, S154 2.45", "S112": "C111 1.81, Mo16 2.60", "H178": "H179 0.83, Mo55 2.06", "H179": "H178 0.83"}, "bader_charges_e": {"Mo16": 2.56, "Mo55": 2.53, "S112": -0.45, "H178": -0.21, "H179": 0.17}, "gap_eV": {"r²SCAN+rVV10": 0.9, "HSE06-D3(BJ)": 1.49}, "dipole_e_Å": 1.69}, {"state": "the products together on the surface", "bonded_neighbours_Å": {"Mo16": "O13 1.69, O25 1.71, O22 1.88, O19 2.19, S154 2.54, S112 2.88", "Mo55": "O9 1.68, O7 1.78, O69 1.86, H178 1.75, S154 2.50", "S112": "H179 1.38, C111 1.82, Mo16 2.88", "H178": "Mo55 1.75", "H179": "S112 1.38"}, "bader_charges_e": {"Mo16": 2.59, "Mo55": 2.46, "S112": -0.16, "H178": -0.33, "H179": 0.09}, "gap_eV": {"r²SCAN+rVV10": 1.18, "HSE06-D3(BJ)": 1.73}, "dipole_e_Å": 1.81}, {"state": "the product without its by-product", "bonded_neighbours_Å": {"Mo16": "O13 1.69, O25 1.72, O22 1.89, O19 2.28, H178 2.02, S154 2.49", "Mo55": "O9 1.69, O69 1.80, O7 1.83, O19 2.32, H178 1.88, S154 2.46", "H178": "Mo55 1.88, Mo16 2.02"}, "bader_charges_e": {"Mo16": 2.56, "Mo55": 2.54, "H178": -0.42}, "gap_eV": {"r²SCAN+rVV10": 1.14, "HSE06-D3(BJ)": 1.7}, "dipole_e_Å": 1.63}], "positions_Å": {"the approximate top": "O7 -6.22 10.32 16.72; O9 -5.00 12.74 17.39; O13 -1.05 8.09 16.90; Mo16 -2.48 8.18 16.00; O19 -4.39 9.01 15.06; O22 -3.20 6.42 15.97; O25 -1.94 8.12 14.35; Mo55 -4.78 11.32 16.50; O69 -4.60 11.88 14.82; C108 -7.62 6.03 21.06; C109 -7.09 6.34 19.67; C110 -5.81 7.15 19.68; C111 -5.37 7.55 18.28; S112 -3.67 8.17 18.30; H113 -8.56 5.48 21.02; H114 -6.90 5.44 21.63; H115 -7.80 6.96 21.62; H116 -7.85 6.87 19.09; H117 -6.91 5.41 19.12; H118 -5.94 8.06 20.29; H119 -5.01 6.57 20.16; H120 -6.02 8.31 17.86; H121 -5.43 6.69 17.61; S154 -2.41 10.71 16.47; H178 -4.42 10.80 18.46; H179 -4.23 9.99 18.40", "the product without its by-product": "O7 -6.17 9.66 16.03; O9 -4.89 11.56 17.67; O13 -1.31 8.10 17.15; Mo16 -2.52 8.28 15.99; O19 -4.19 9.08 14.65; O22 -3.52 6.74 16.42; O25 -1.77 7.93 14.47; Mo55 -4.67 10.70 16.23; O69 -4.53 11.88 14.87; S154 -2.21 10.73 16.30; H178 -4.03 9.13 17.04"}, "notes_on_the_results": {"doubts": ["Its top has no imaginary vibration among the atoms that were moved, so it's very flat, or needs more of the face to move.", "The relaxation of the product without its by-product ran out of steps, with a largest force of 0.04 eV/Å."]}}], "rates": {"about": "Rates are by transition-state theory, from each named method's energies on r²SCAN+rVV10's structures, with a value for each temperature. The spread is the range of the methods' logarithms. rev-vdW-DF2 and optB88-vdW are close kin, so their agreement shows little. Gases are ideal, with their translation, rigid rotation, symmetry number and spin. Calculated vibrations are r²SCAN+rVV10's harmonic ones, of the whole molecule and of the surface's light atoms that it engages. A small imaginary one counts as real, and any under 50 cm⁻¹ is raised to that. Every site is taken to cover 0.2 nm², to match the calculated one, to ignore its neighbours and to trap each molecule that strikes it while it's empty. Desorption follows from that by detailed balance. “At once” marks a constant over kT/h, about 10¹³ s⁻¹, where this theory fails and no spread is given. A reaction's rate is how fast an unreacted site is converted for good, if that were its only reaction. A layer's group that leaves as a molecule counts as lost only once it's in the gas. The rate includes the wait for a molecule, so it can't exceed the collisions, and methods that all reach that limit may still differ on the barrier. Tunnelling, other conformers and a weakly bound molecule's free gliding are left out, so the spread isn't the whole error. These are single steps on an ideal face, and not rates of growth. Where a top has no imaginary vibration, its softest one is taken as the reaction's.", "celsius": [150, 250, 350, 450], "gas_pressure_Pa": 10, "log10_collisions_with_a_site_per_second": [5.3, 5.2, 5.2, 5.1], "the_whole_molecule": {"vibrations": "calculated", "entropy_of_adsorption_J_per_mol_K_at_250_C_and_1_bar": -68, "desorption": {"log10_prefactor_per_second_at_250_C": 12.6, "arrhenius_activation_energy_eV_at_250_C": {"optB88-vdW": 0.03, "HSE06-D3(BJ)": 0.01}, "log10_rate_constant_per_second": {"r²SCAN+rVV10": [12.6, 12.6, 12.6, 12.6], "rev-vdW-DF2": [12.6, 12.6, 12.6, 12.6], "optB88-vdW": [12.2, 12.2, 12.3, 12.3], "HSE06-D3(BJ)": [12.4, 12.5, 12.5, 12.4], "spread": [0.4, 0.4, 0.3, 0.3]}}, "log10_share_of_sites_taken_if_it_did_not_react": {"r²SCAN+rVV10": [-7.4, -7.4, -7.5, -7.4], "rev-vdW-DF2": [-7.3, -7.4, -7.4, -7.4], "optB88-vdW": [-6.9, -7.0, -7.1, -7.2], "HSE06-D3(BJ)": [-7.2, -7.2, -7.3, -7.3], "spread": [0.5, 0.4, 0.4, 0.2]}}, "reactions": [{"equation": "C₄H₉S* + H₂ → BuSH + H*", "note": "An approximate top stands in for its transition state, so its rate is rough.", "vibrations": "calculated", "over_its_transition_state_from_the_bound_molecule": {"log10_prefactor_per_second_at_250_C": 10.1, "arrhenius_activation_energy_eV_at_250_C": {"r²SCAN+rVV10": 1.34, "rev-vdW-DF2": 1.42, "optB88-vdW": 1.43, "HSE06-D3(BJ)": 1.44}, "log10_rate_constant_per_second": {"r²SCAN+rVV10": [-6.0, -2.9, -0.8, 0.7], "rev-vdW-DF2": [-6.9, -3.6, -1.4, 0.1], "optB88-vdW": [-7.0, -3.7, -1.5, 0.1], "HSE06-D3(BJ)": [-7.1, -3.8, -1.6, 0.0], "spread": [1.1, 0.9, 0.8, 0.7]}}, "log10_reverse_rate_constant_per_second": {"r²SCAN+rVV10": [9.9, 10.4, 10.8, 11.1], "rev-vdW-DF2": [10.2, 10.7, 11.0, 11.3], "optB88-vdW": [10.2, 10.7, 11.0, 11.3], "HSE06-D3(BJ)": [9.3, 10.0, 10.4, 10.8], "spread": [0.9, 0.7, 0.6, 0.5]}, "desorption_of_its_by_product": {"log10_rate_constant_per_second": {"r²SCAN+rVV10": ["at once", "at once", "at once", "at once"], "rev-vdW-DF2": ["at once", "at once", "at once", "at once"], "optB88-vdW": [12.3, "at once", "at once", "at once"], "HSE06-D3(BJ)": [9.7, 11.4, 12.5, "at once"]}}, "log10_chance_that_a_colliding_molecule_reacts_before_it_leaves": {"r²SCAN+rVV10": [-18.6, -15.5, -13.4, -11.9], "rev-vdW-DF2": [-19.4, -16.2, -14.0, -12.4], "optB88-vdW": [-19.1, -15.9, -13.8, -12.2], "HSE06-D3(BJ)": [-19.6, -16.3, -14.0, -12.4], "spread": [1.0, 0.8, 0.6, 0.5]}, "log10_rate_per_site_per_second": {"r²SCAN+rVV10": [-13.3, -10.3, -8.3, -6.8], "rev-vdW-DF2": [-14.2, -11.0, -8.8, -7.3], "optB88-vdW": [-13.9, -10.7, -8.6, -7.1], "HSE06-D3(BJ)": [-14.4, -11.0, -8.9, -7.3], "spread": [1.1, 0.7, 0.6, 0.5]}}]}, "notes_on_the_results": {"doubts": ["The layer is crowded, in that its weakest molecule gains up to 0.3 eV less than a lone one in r²SCAN+rVV10. Any one molecule's loss can relieve that, so a fast loss may only thin the layer.", "D3's coefficients for Mo switch near these structures, by a step of about 0.18 eV for each such atom, so HSE06-D3(BJ)'s values are less sure."]}, "run_times": ["r²SCAN+rVV10 relaxation, with the learned potential PET-MAD choosing the steps, 9 runs (164 to 179 atoms): 297 to 1,493 s each on 16 vCPUs (AMD EPYC, Intel Xeon).", "r²SCAN+rVV10 single point, with a search for lower electronic states, 12 runs (164 to 179 atoms): 208 to 653 s each on 16 vCPUs (AMD EPYC, Intel Xeon).", "r²SCAN+rVV10 relaxation of a molecule in the DFT code, with the learned potential PET-MAD choosing the steps, 2 runs (2 to 15 atoms): 13 to 47 s each on 8 vCPUs (AMD EPYC, Intel Xeon).", "r²SCAN+rVV10 single point of a molecule in the DFT code, with a search for lower electronic states, 2 runs (2 to 15 atoms): 18 to 100 s each on 8 vCPUs (AMD EPYC, Intel Xeon).", "search for the step's paths with the learned potential PET-MAD and D3(BJ) (179 atoms): 4,442 s on 32 vCPUs (Intel Xeon).", "r²SCAN+rVV10 search for saddles and their ends in the DFT code, with the learned potential PET-MAD choosing the steps (179 atoms): 7,336 s on 16 vCPUs (AMD EPYC).", "anneals by molecular dynamics, and relaxations with a learned potential, and not DFT (164 atoms): 42 s on one shared H100.", "rev-vdW-DF2 single point of a molecule in the DFT code, with a search for lower electronic states, 2 runs (2 to 15 atoms): 10 to 98 s each on 8 vCPUs (AMD EPYC, Intel Xeon).", "optB88-vdW single point of a molecule in the DFT code, with a search for lower electronic states, 2 runs (2 to 15 atoms): 10 to 98 s each on 8 vCPUs (AMD EPYC, Intel Xeon).", "HSE06-D3(BJ) single point of a molecule in the DFT code, with a search for lower electronic states, 2 runs (2 to 15 atoms): 9 to 103 s each on 8 vCPUs (AMD EPYC, Intel Xeon).", "rev-vdW-DF2 single point, with a search for lower electronic states, 4 runs (164 to 179 atoms): 94 to 166 s each on 16 vCPUs (Intel Xeon).", "optB88-vdW single point, with a search for lower electronic states, 4 runs (164 to 179 atoms): 65 to 120 s each on 16 vCPUs (AMD EPYC, Intel Xeon).", "HSE06-D3(BJ) single point, with a search for lower electronic states, 4 runs (164 to 179 atoms): 625 to 905 s each on 16 vCPUs (AMD EPYC, Intel Xeon).", "rev-vdW-DF2 single points on 4 structures in the DFT code, with a search for lower electronic states (179 atoms): 487 s on 16 vCPUs (Intel Xeon).", "optB88-vdW single points on 4 structures in the DFT code, with a search for lower electronic states (179 atoms): 335 s on 16 vCPUs (AMD EPYC).", "HSE06-D3(BJ) single points on 4 structures in the DFT code, with a search for lower electronic states (179 atoms): 2,491 s on 16 vCPUs (AMD EPYC).", "r²SCAN+rVV10 force constants by finite differences in the DFT code, 13 runs (164 to 179 atoms): 106 to 2,542 s each on 16 vCPUs (AMD EPYC, Intel Xeon).", "r²SCAN+rVV10 force constants by finite differences in the DFT code, 2 runs (2 to 15 atoms): 25 to 787 s each on 8 vCPUs (AMD EPYC, Intel Xeon)."]}